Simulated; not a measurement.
{"formula": "Na5Ti2Si2O9(PO4)", "space_group": "P-1", "property": "orbital make-up of the electronic states", "method": {"name": "r²SCAN, with Löwdin's projections of the states", "program": "our DFT code", "known_error": "In our tests on 61 crystals, our DFT code and VASP agreed within 0.05 eV on a centre and 1 point on a share nine times in ten, but another choice of orbitals often changes a share by 10 to 60% of itself, and typically moves a centre by 0.1 eV, or by 0.3 for an early metal's d and 0.7 for a metal's p."}, "notes": ["Our DFT code projects the states on free atoms' orbitals, made orthogonal by Löwdin's method, and our own script averages over energy, so counts and shares are approximate.", "A shell's centre is the mean energy of the middle 80% of its filled states, over all its element's atoms, and its marks are the means around their 10% and 90% points. Its count includes its share of the bonds, so a formally empty shell has one too.", "What a shell has below the lowest energy that is counted, as in the 2s bands of N, O and F, is left out, so its count can be short.", "Energies are from the valence-band top, and states are counted down to −12 eV. A shell may have gaps between its marks, so its centre is a mean and needn't be a level. Weight in a distant band can pull a mark far out, and the centre too.", "The shares of the highest filled and the lowest empty state are means over any states that are degenerate with them. Those within 0.3 eV can differ, since a flatter band nearby can outweigh that state.", "The rest of the states lies in shells that aren't named, such as most elements' outer s, or in no orbital, as between the atoms. Most metals' empty p shells aren't projected on, so their neighbours' counts and shares take in part of that weight.", "The remaining notes are on the crystal's structure and ground state.", "In a wide-gap oxide of Ti, V, Nb, Ta, Mo or W, the gap in r²SCAN is typically 0 to 15% below the measured edge of absorption, by our tests."], "values": {"filled_shells": {"Ti 3d": {"electrons_per_atom": 1.9, "centre_eV": -3.56, "lower_mark_eV": -5.4, "upper_mark_eV": -1.7}, "Si 3p": {"electrons_per_atom": 0.9, "centre_eV": -4.62, "lower_mark_eV": -6.4, "upper_mark_eV": -2.2}, "P 3p": {"electrons_per_atom": 1.1, "centre_eV": -4.49, "lower_mark_eV": -5.2, "upper_mark_eV": -2.6}, "O 2p": {"electrons_per_atom": 5.1, "centre_eV": -2.69, "lower_mark_eV": -5.5, "upper_mark_eV": -0.7}}, "shares_within_0.3_eV_of_the_valence_band_top_percent": {"O 2p": 98, "the rest": 2}, "shares_within_0.3_eV_of_the_conduction_band_bottom_percent": {"Ti 3d": 86, "O 2p": 10, "Si 3p": 1, "the rest": 3}, "shares_of_the_highest_filled_state_percent": {"O 2p": 99, "the rest": 1}, "shares_of_the_lowest_empty_state_percent": {"Ti 3d": 89, "O 2p": 7, "Si 3p": 1, "the rest": 2}}, "structure": {"cell": {"a": 5.393, "b": 7.086, "c": 14.453, "alpha": 99.94, "beta": 96.61, "gamma": 90.6}, "sites": [["Na", "2i", 0.1753, 0.4223, 0.2323], ["Na", "2i", 0.2431, 0.7414, 0.4166], ["Na", "2i", 0.2425, 0.1192, 1.0024], ["Na", "2i", 0.3229, 0.0316, 0.638], ["Na", "2i", 0.3261, 0.5401, 0.6032], ["Ti", "2i", 0.1729, 0.9299, 0.2216], ["Ti", "2i", 0.2229, 0.6176, 0.0105], ["Si", "2i", 0.3233, 0.7953, 0.8233], ["Si", "2i", 0.3529, 0.3585, 0.8019], ["P", "2i", 0.1778, 0.2263, 0.4311], ["O", "2i", 0.0524, 0.8721, 0.7919], ["O", "2i", 0.082, 0.4236, 0.0682], ["O", "2i", 0.0986, 0.2388, 0.7562], ["O", "2i", 0.1022, 0.7753, 0.5592], ["O", "2i", 0.1374, 0.829, 0.0911], ["O", "2i", 0.2345, 0.0343, 0.3647], ["O", "2i", 0.2511, 0.4014, 0.3888], ["O", "2i", 0.3197, 0.5703, 0.7687], ["O", "2i", 0.3313, 0.2304, 0.5279], ["O", "2i", 0.3606, 0.7999, 0.9358], ["O", "2i", 0.4121, 0.3937, 0.9173], ["O", "2i", 0.411, 0.7278, 0.2501], ["O", "2i", 0.4541, 0.0942, 0.2113]], "relaxed_in": "r²SCAN", "starting_structure": "a calculated one from the Materials Project"}, "ground_state": {"method": "r²SCAN", "program": "our DFT code", "energy_above_hull_meV_per_atom": 0, "magnetic_order": "none"}, "run_times": {"this_property": ["Our DFT code, r²SCAN single point with density of states (46 atoms, 60 k-points, 352-point k-mesh for the density of states): 3.0 min on 16 vCPUs (AMD EPYC)."]}}